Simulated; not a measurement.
{"formula": "LaMg2Zn2", "space_group": "I4/mmm", "property": "relaxed structure and formation energy", "method": {"name": "r²SCAN", "program": "dft", "known_error": "On alloys and other crystals with few anions or none in our tests, it missed measured formation enthalpies by 0.05 eV per atom and volumes by 1.5% on average. Its competing phases and elements may have used any of our builds. Put on one zero, their energies agreed within 0.13 meV per atom in nine of ten, but about one magnetic run in fifty ended in another state."}, "notes": ["A learned potential took the relaxation's first steps, and DFT finished it. No distortion of lower symmetry was looked for, except any that an order of spins or orbitals brings, so the crystal may be unstable against one.", "The hull is built from a list of measured and predicted phases of these elements, in the same method. Most of those were relaxed by a learned potential and then loosely by DFT, which in a few left the potential's cell as it was.", "The states at the Fermi level are averaged over about 0.1 eV.", "The formation energy is relative to double hcp La, hcp Mg and hcp Zn.", "Our list of phases has no other structure of this formula, so none was compared."], "caution": "Some of these results are doubtful; see the notes after them.", "values": {"formation_energy_eV_per_atom": -0.257, "energy_above_hull_meV_per_atom": 21, "cohesive_energy_eV_per_atom": 2.32, "band_gap_eV": 0.0, "states_at_fermi_level_per_eV_per_atom": 0.85, "unenhanced_sommerfeld_coefficient_mJ_per_K2_per_mol_of_atoms": 2.01, "density_g_per_cm3": 4.6, "volume_Å3_per_atom": 22.98, "magnetic_order": "none", "dimensions_of_bonding": 3, "is_polar": false, "nearest_neighbours_Å": {"Zn–Zn": 2.49, "Mg–Zn": 2.8, "La–Zn": 3.34}, "neighbours": {"La": "8 Zn at 3.34 Å and 8 Mg at 3.71 Å", "Mg": "4 Zn at 2.80 Å, 4 Mg at 3.09 Å and 4 La at 3.71 Å [distorted cuboctahedron]", "Zn": "1 Zn at 2.49 Å, 4 Mg at 2.80 Å and 4 La at 3.34 Å"}, "lowest_mixture_of_other_formulas": [{"formula": "LaMgZn2", "space_group": "Fm-3m", "share_of_atoms": 0.69, "formation_energy_eV_per_atom": -0.341, "structure_is_from": "the Materials Project"}, {"formula": "LaMg8Zn4", "space_group": "I4/mmm", "share_of_atoms": 0.179, "formation_energy_eV_per_atom": -0.171, "structure_is_from": "Alexandria"}, {"formula": "La2Mg17", "space_group": "P6_3/mmc", "share_of_atoms": 0.131, "formation_energy_eV_per_atom": -0.093, "structure_is_from": "the Materials Project"}], "energy_above_that_mixture_meV_per_atom": 21}, "structure": {"cell": {"a": 4.375, "c": 12.004}, "sites": [["La", "2a", 0, 0, 0], ["Mg", "4d", 0, 0.5, 0.25], ["Zn", "4e", 0, 0, 0.3961]], "relaxed_in": "r²SCAN", "before_relaxation": {"source": "a calculated one from the Alexandria database", "space_group": "I4/mmm", "cell": {"a": 4.379, "c": 12.121}, "sites": [["La", "2a", 0, 0, 0], ["Mg", "4d", 0, 0.5, 0.25], ["Zn", "4e", 0, 0, 0.3958]]}}, "notes_on_the_results": {"notes": ["In a separate calculation of its elastic constants at 0 K, a strain lowered the structure's energy, so it came out mechanically unstable. These values are for it undistorted.", "The relaxed crystal is itself among the listed phases, one from Alexandria.", "No lower state came from starting with parallel or opposed spins. The first, coarse run had moments, which died in the relaxation."]}, "run_times": {"relaxation_and_ground_state": ["The learned potential PET-MAD, first guess at the structure, which DFT may not use (5 atoms): 15 s on 4 vCPUs (Intel Xeon).", "r²SCAN single point, 9 runs: from 7 s (5 atoms, 256 k-points, light settings) to 23 s (10 atoms, 128 k-points, spin-polarised, light settings) on 4 vCPUs (Intel Xeon), summing to 1.9 min.", "r²SCAN single point (10 atoms, 144 k-points, spin-polarised, light settings): 9 s on 16 vCPUs (Intel Xeon).", "r²SCAN relaxation, 2 runs (5 atoms, 400 k-points, spin-polarised, 6 steps): 10 to 14 s each on 16 vCPUs (Intel Xeon).", "r²SCAN single point with band energies (5 atoms, 400 k-points, bands at 184 k-points): 15 s on 4 vCPUs (Intel Xeon).", "Together these used 19 vCPU-minutes."]}}